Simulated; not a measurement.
{"formula": "HoWO4Cl", "space_group": "C2/m", "property": "Seebeck coefficient against doping and temperature", "of": {"carriers": "electrons"}, "method": {"name": "Boltzmann equation at a constant relaxation time, on r²SCAN's bands with spin–orbit coupling", "program": "VASP 6.6.1 and BoltzTraP2 26.3.1", "known_error": "In our only tests with gaps over 1 eV in r²SCAN, on three oxides and TiCoSb, whose gaps reach 2.2 eV, it fell short of all 14 measured coefficients, typically by a third."}, "notes": ["The bands are VASP's, with its own PAW files, since our DFT code can't give spin–orbit coupling with the PAW files that we made to hold 4f in the core. So their gap without the coupling can differ from the ground state's.", "BoltzTraP2 interpolated the bands from 502 k-points that symmetry leaves distinct, and misses further points near the edges by about 1 meV.", "Each mass is that of one parabolic band with as many electrons and the same conductivity or Seebeck coefficient.", "The values without an axis are for grains of all orientations side by side. In so low a symmetry the axes are the conductivity's principal ones, which are found anew at each doping and temperature.", "While one sign of carrier conducts, the coefficient depends on how the relaxation time changes with energy, and not on its length. The second set of values has scattering in proportion to the density of states, which in doped crystals missed measurements by more, nearly always falling short, and sometimes had the wrong sign.", "The highest power factor is sought among the dopings of 10¹⁷ to 10²¹ per cm³ that give the coefficient the carriers' own sign, and leave the Fermi level within 0.5 eV of the gap.", "Doping only moves the Fermi level in the static crystal's bands, which is crude at 10²¹ per cm³. Phonon drag and polarons are left out, and whether the crystal can be so doped or so heated isn't calculated.", "The remaining notes are on the crystal's structure and ground state.", "Ho is calculated as trivalent, with its 4f electrons held in the core, so their moment and levels are left out. Its PAW file is pslibrary's, regenerated with an added f projector that was set by agreement with VASP.", "The gap in r²SCAN is usually too narrow, but the 4f levels that are left out, above all Pr's and Tb's, can really lie inside a wide gap, and make the real one narrower still.", "The ground state's values with spin–orbit coupling are our DFT code's without it, plus the changes that VASP finds in r²SCAN, since our DFT code can't add it with our PAW files that hold 4f electrons in the core."], "values": {"net_doping_per_cm3": [1e+18, 1e+19, 1e+20, 1e+21], "seebeck_coefficient_microvolt_per_K": {"300 K": [-535, -338, -156, -38], "600 K": [-624, -426, -233, -75], "900 K": [-677, -479, -284, -110]}, "seebeck_coefficient_with_scattering_by_density_of_states_microvolt_per_K": {"300 K": [-483, -288, -114, -1], "600 K": [-569, -371, -180, -16], "900 K": [-617, -419, -224, -43]}, "seebeck_coefficient_by_axis_microvolt_per_K": {"best conducting": {"300 K": [-534, -338, -155, -43], "600 K": [-626, -428, -236, -87], "900 K": [-684, -486, -292, -123]}, "second": {"300 K": [-534, -337, -154, -27], "600 K": [-618, -420, -226, -59], "900 K": [-667, -468, -273, -96]}, "third": {"300 K": [-539, -342, -160, -43], "600 K": [-630, -432, -239, -74], "900 K": [-680, -482, -286, -105]}}, "conductivity_over_relaxation_time_1e18_per_ohm_m_s": {"300 K": [0.02, 0.2, 2.0, 15], "600 K": [0.018, 0.18, 1.8, 13], "900 K": [0.015, 0.15, 1.4, 11]}, "conductivity_over_relaxation_time_by_axis_1e18_per_ohm_m_s": {"best conducting": {"300 K": [0.025, 0.25, 2.4, 19], "600 K": [0.022, 0.22, 2.2, 17], "900 K": [0.019, 0.19, 1.8, 14]}, "second": {"300 K": [0.022, 0.21, 2.1, 15], "600 K": [0.019, 0.19, 1.8, 12], "900 K": [0.015, 0.15, 1.4, 10]}, "third": {"300 K": [0.014, 0.14, 1.4, 12], "600 K": [0.013, 0.13, 1.3, 10], "900 K": [0.011, 0.11, 1.1, 8.2]}}, "fermi_level_above_the_conduction_band_bottom_eV": {"300 K": [-0.1, -0.04, 0.04, 0.23], "600 K": [-0.25, -0.13, 0.0, 0.21], "900 K": [-0.43, -0.25, -0.07, 0.17]}, "conductivity_mass_in_electron_masses": {"300 K": [1.4, 1.4, 1.4, 1.9], "600 K": [1.6, 1.6, 1.6, 2.1], "900 K": [1.9, 1.9, 1.9, 2.6]}, "seebeck_mass_in_electron_masses": {"300 K": [1.4, 1.4, 1.4, 1.3], "600 K": [1.4, 1.4, 1.4, 1.3], "900 K": [1.4, 1.4, 1.4, 1.4]}, "highest_power_factor_over_relaxation_time_1e10_W_per_m_K2_s": {"300 K": 4.8, "600 K": 11, "900 K": 16}, "doping_at_that_power_factor_per_cm3": {"300 K": 1e+20, "600 K": 3e+20, "900 K": 4e+20}, "seebeck_coefficient_at_that_power_factor_microvolt_per_K": {"300 K": -137, "600 K": -157, "900 K": -171}, "gap_of_these_bands_eV": 3.55}, "structure": {"cell": {"a": 10.225, "b": 7.21, "c": 6.825, "beta": 107.63}, "sites": [["Ho", "4i", 0.2231, 0, 0.1132], ["W", "4i", 0.3631, 0, 0.7329], ["O", "4i", 0.297, 0, 0.4638], ["O", "4i", 0.4556, 0, 0.1937], ["O", "8j", 0.201, 0.3087, 0.1556], ["Cl", "4i", 0.0095, 0, 0.7648]], "relaxed_in": "r²SCAN", "starting_structure": "a calculated one from the Materials Project"}, "ground_state": {"method": "r²SCAN", "program": "our DFT code", "energy_above_hull_meV_per_atom": 0, "magnetic_order_without_4f_moments": "none"}, "notes_on_the_results": {"notes": ["The bands have a gap of 3.55 eV, against a gap of 3.60 eV without spin–orbit coupling. The 4f electrons of Ho are held in the core. That leaves out their moments, which would scatter the carriers, and their levels, which may lie in the gap and trap them.", "Within 0.3 eV of their bottom, the conduction bands have minima at the zone-boundary point k = (0, 0, 0.5) (one valley). Here k is in the reciprocal axes of the conventional cell. Valleys with a barrier of under 15 meV between them count as one."]}, "run_times": {"this_property": ["VASP, r²SCAN single point (14 atoms, 24 k-points, light settings): 1.8 min on 4 vCPUs (AMD EPYC).", "VASP, r²SCAN single point (14 atoms, 105 k-points): 81 s on 16 vCPUs (AMD EPYC).", "VASP, r²SCAN single point with band energies (14 atoms, 48 k-points, bands at 203 k-points): 5.3 min on 16 vCPUs (AMD EPYC).", "VASP, r²SCAN+SOC single point with band energies, 3 runs (14 atoms, 48 k-points): from 23 min (bands at 55 k-points) to 71 min (bands at 222 k-points) on 16 vCPUs, summing to 2.4 h.", "BoltzTraP2, band interpolation and Boltzmann transport (14 atoms, 11 bands, 502 irreducible k-points): 6 s on 4 vCPUs (AMD EPYC).", "BoltzTraP2, band interpolation and search for valleys (14 atoms, 11 bands, 502 irreducible k-points): 3 s on 4 vCPUs (AMD EPYC).", "Together these used 41 vCPU-hours."]}}